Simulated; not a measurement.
{"formula": "Ba3IrPt", "space_group": "R-3m", "property": "Bader charges", "method": {"name": "r²SCAN+rVV10, with Bader's analysis of the density", "program": "our DFT code", "known_error": "In our tests on over 100 crystals, our DFT code's and VASP's mean charges of an element differed by 0.01 e in the median, and by about 0.3 e at most, in perchlorates, where our DFT code's match a calculation with all the electrons."}, "notes": ["Sites are numbered by element in the order of the structure's list, and are given only where an element's atoms differ by 0.05 e or more.", "A Bader charge is not an oxidation state: in a salt it's usually smaller, and in an alloy it also counts how the atoms share the space.", "Our own script averages the atoms' charges, and gives any maximum of the density on a bond between two like atoms of a non-metal or metalloid to those atoms.", "Electrons between the atoms, as in an electride, count as an atom's unless the density has a maximum there.", "The values leave out spin–orbit coupling.", "The remaining notes are on the crystal's structure and ground state.", "The magnetic orders were compared without spin–orbit coupling, which is strong on Ir, and can change which is lowest.", "r²SCAN+rVV10 can give a metal moments that are too large, or that the real one lacks, and can choose the wrong order."], "caution": "The crystal's structure or ground state is in some doubt; see the notes after the results.", "values": {"mean_charges_e": {"Ba": 0.88, "Ir": -0.93, "Pt": -1.7}, "charges_of_unlike_sites_e": {"Ba1": 1.06, "Ba2": 0.84, "Ba3": 0.73}, "mean_basin_volumes_Å3": {"Ba": 45.1, "Ir": 27.4, "Pt": 41.4}}, "structure": {"cell": {"a": 4.431, "c": 71.975}, "sites": [["Ba", "6c", 0, 0, 0.029], ["Ba", "6c", 0, 0, 0.1375], ["Ba", "6c", 0, 0, 0.2438], ["Ir", "6c", 0, 0, 0.3333], ["Pt", "6c", 0, 0, 0.4469]], "relaxed_in": "r²SCAN+rVV10", "starting_structure": "a calculated one, made by putting other elements into a structure from the Materials Project or the Crystallography Open Database and relaxing it with the learned potential PET-OMat"}, "ground_state": {"method": "r²SCAN+rVV10", "program": "our DFT code", "energy_above_hull_meV_per_atom": 23, "magnetic_order": "ferromagnetic", "kind_of_order_is_decided_in_this_method": false}, "notes_on_the_results": {"notes": ["The remaining notes are on the crystal's structure and ground state.", "The magnetic order is undecided, since the lowest states are too close to rank with confidence."]}, "run_times": {"this_property": ["Our DFT code, r²SCAN+rVV10 single point with Bader charges (10 atoms, 242 k-points, spin-polarised): 58 s on 16 vCPUs (AMD EPYC)."]}}